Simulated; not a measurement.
{"formula": "Rb2Pb2O3", "space_group": "I2_13", "property": "electric field gradients and quadrupole couplings", "method": {"name": "r²SCAN", "program": "dft", "known_error": "In our tests on 74 crystals, 83 quadrupole couplings of various elements lay typically 10% from the measured ones, and within 25% four times in five, though small ones can be far off."}, "notes": ["The gradients are for atoms at rest. Vzz is the tensor's principal value of largest size. A coupling is the size of eQVzz/h, for the isotope's tabulated quadrupole moment Q (Stone, IAEA, INDC(NDS)-0833, 2021).", "Spin–orbit coupling is left out, which can move the gradients at and beside Pb. In our tests it moved some heavy elements' by next to nothing, and Bi's in Bi₂Se₃ by over half.", "We haven't compared a gradient at Pb with measurement, so the known error doesn't cover it.", "The remaining notes are on the crystal's structure and ground state.", "The gap in r²SCAN is typically 20 to 30% too narrow, by our tests.", "With spin–orbit coupling a gap in r²SCAN is usually too narrow, so it needn't be nearer the real one than the gap without."], "caution": "The crystal's structure or ground state is in some doubt; see the notes after the results.", "values": {"sites": {"Rb": {"Vzz_1e21_V_per_m2": 1.82, "asymmetry": 0.0, "Vzz_axis": "along ⟨111⟩", "isotope": "87Rb", "quadrupole_coupling_size_MHz": 5.89, "highest_NQR_line_MHz": 2.94}, "Pb": {"Vzz_1e21_V_per_m2": -29.4, "asymmetry": 0.0}, "O": {"Vzz_1e21_V_per_m2": 9.82, "asymmetry": 0.07, "isotope": "17O", "quadrupole_coupling_size_MHz": 6.08, "highest_NQR_line_MHz": 1.82}}}, "structure": {"cell": {"a": 8.766}, "sites": [["Rb", "8a", 0.0157, 0.0157, 0.0157], ["Pb", "8a", 0.2475, 0.2475, 0.2475], ["O", "12b", 0.2724, 0, 0.25]], "relaxed_in": "r²SCAN", "starting_structure": "a calculated one from the Materials Project"}, "ground_state": {"method": "r²SCAN", "program": "dft", "energy_above_hull_meV_per_atom": 0, "magnetic_order": "none"}, "notes_on_the_results": {"notes": ["Among the atoms of Rb, Vzz lies along 4 different directions.", "The remaining notes are on the crystal's structure and ground state.", "Learned potentials relaxed some other structures of this formula and put them higher, and DFT didn't calculate them, so one may still be lower."]}, "run_times": {"this_property": ["r²SCAN single point with electric field gradients (14 atoms, 5×5×5 k-mesh): 11 s on 4 vCPUs (Intel Xeon)."]}}